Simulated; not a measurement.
{"formula": "ZnInGaTe3S", "space_group": "P1", "property": "large polarons", "method": {"name": "r²SCAN+rVV10, by Fröhlich's model and Feynman's solution of it, from the band masses, the Born charges and the vibrations at Γ, with the response to a field in r²SCAN", "program": "dft", "known_error": "In our tests on six simple semiconductors and halides, the electrons' coupling lay within 20% of the value that follows from measurements in five (listed by Devreese, arXiv:cond-mat/0004497) and was half of it in CuCl (whose measured phonon we took from memory), and holes, edges of d or f bands and compounds of Pb, Bi or Po weren't tested."}, "notes": ["Spin–orbit coupling is left out. Where an edge is made of the levels of In or Te, other than s levels, it can change that carrier's mass severalfold, and the other values change with the mass.", "Masses are in electron masses, at the polar phonons' energy from each band edge, and α is the Fröhlich coupling. The model leaves out short-range forces, which can trap a carrier whatever its α.", "Here k is in the reciprocal vectors of the cell that is given.", "The remaining notes are on the crystal's structure and ground state.", "The gap in r²SCAN+rVV10 is typically 20 to 30% too narrow, by our tests.", "With spin–orbit coupling a gap in r²SCAN+rVV10 is usually too narrow, so it needn't be nearer the real one than the gap without."], "caution": "Some of these results are doubtful; see the notes after them.", "values": {"electron_frohlich_coupling": null, "electron_polaron_binding_meV": null, "electron_polaron_mass_m_e": null, "hole_frohlich_coupling": 0.652, "hole_polaron_binding_meV": 16, "hole_polaron_mass_m_e": 0.49, "mean_longitudinal_polar_phonon_meV": 25}, "structure": {"cell": {"a": 5.995, "b": 6.001, "c": 7.109, "alpha": 113.42, "beta": 114.85, "gamma": 91.76}, "sites": [["Zn", "1a", 0, 0, 0], ["In", "1a", 0.4643, 0.4659, 0.9935], ["Ga", "1a", 0.6971, 0.2379, 0.473], ["Te", "1a", 0.0894, 0.6189, 0.7099], ["Te", "1a", 0.581, 0.062, 0.7119], ["Te", "1a", 0.8795, 0.8778, 0.2706], ["S", "1a", 0.3517, 0.3422, 0.2478]], "relaxed_in": "r²SCAN+rVV10", "starting_structure": "a calculated one from the Open Quantum Materials Database"}, "ground_state": {"method": "r²SCAN+rVV10", "program": "dft", "energy_above_hull_meV_per_atom": 39, "magnetic_order": "none"}, "notes_on_the_results": {"notes": ["ε∞ is 8.03 and ε₀ is 11.1, and 1/ε∞ − 1/ε₀, as a mean over directions, is 0.0348. The longitudinal polar modes that screen most lie between 12 and 40 meV. One mean stands for them only roughly.", "Electrons, at the zone-boundary point k = (0.5, 0.5, −0.5): the conductivity mass is 0.23, and α uses ⟨√m⟩² = 0.23. Summed over the polar modes, α is 0.40, and with a mean phonon of 25 meV the length √(ħ/2mω) is 25.7 Å. The polaron is bound by 10.1 meV, and its mass is 0.24. None of these numbers for the electrons counts as a value, since in r²SCAN+rVV10 another valley at Γ, or a flat stretch of the band, lies within 0.05 eV of their edge, and the model leaves that out.", "Holes, at Γ: the conductivity mass is 0.41, and α uses ⟨√m⟩² = 0.58. Summed over the polar modes, α is 0.65, and with a mean phonon of 25 meV the length √(ħ/2mω) is 16.3 Å. The polaron is bound by 16.2 meV, and its mass is 0.49. With the band's anisotropy, the coupling adds to the polaron's mass, to first order, as α = 1.01 would in a round band. By direction and band, the masses run from about 0.11 to 4.9 or more, so one mass stands for them only roughly. Another valley at a point near k = (−0.2, 0.04, 0.28), 0.09 eV further from the gap, is left out.", "Each band within 0.12 eV of an edge is calculated out to 0.4 Å⁻¹ from it, and interpolated smoothly between the calculated directions. The conductivity mass is from the carriers' mean squared speed in those bands, by Boltzmann's weights. Their kT is set to two fifths of the phonons' energy, so that a parabolic band's current would be carried at that energy.", "For the coupling and the range of masses, a band is taken as a parabola in each direction, which understates α and the polaron's mass where it flattens further out. Where it doesn't reach the phonons' energy, the parabola is fitted where it comes nearest to that, and is rough. In the coupling, a split-off band counts by its Boltzmann factor at 300 K, or is left out if it's over 0.04 eV away and flat in some direction. A polaron's mass is the conductivity mass times the factor that Feynman's whole solution gives for the ellipsoid that best fits its band.", "With so narrow a calculated gap, ε∞ and a light band's mass can be far off, and the polarons' values with them."]}, "run_times": {"this_property": ["r²SCAN+rVV10 finite-difference Γ-point phonons with their ground state (7 atoms, 96 k-points): 2.3 min on 16 vCPUs (AMD EPYC).", "r²SCAN DFPT permittivity and Born charges with their ground state (7 atoms, 96 k-points, 294-point k-mesh for the density and further k-points of its own for the field's response): 78 s on 16 vCPUs (AMD EPYC).", "r²SCAN+rVV10 single point with band energies, 2 runs (7 atoms, 4×4×4 k-mesh, bands at 189 k-points): 10 to 14 s each on 16 vCPUs (AMD EPYC).", "r²SCAN+rVV10 single point with band energies, 5 runs (7 atoms, 4×4×4 k-mesh): from 25 s (bands at 7 k-points) to 33 s (bands at 15 k-points) on 4 vCPUs (Intel Xeon), summing to 2.5 min.", "r²SCAN+rVV10 single point with band energies (7 atoms, 4×4×4 k-mesh, bands at 190 k-points): 50 s on 4 vCPUs (Intel Xeon).", "Together these used 77 vCPU-minutes."]}}